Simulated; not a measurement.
{"formula": "C14H22CoN4O12", "space_group": "P-1", "property": "magnetic ground state among collinear orders", "method": {"name": "r²SCAN+rVV10", "program": "dft", "known_error": "On insulators without a U in our tests, it told rightly whether a magnet has a net moment or is an antiferromagnet in 124 of 135, missed measured ordered moments by 0.4 μB on average, and gave an order to 9 of 22 that really have none. Its competing phases and elements may have used any of our builds. Put on one zero, their energies agreed within 0.13 meV per atom in nine of ten, but about one magnetic run in fifty ended in another state."}, "notes": ["The moments are spins alone, and a site's is that within a sphere whose radius is about 0.4 of its atom's shortest bond.", "Without a U, the gap in r²SCAN+rVV10 of a compound with moments on an open d shell can be several times too narrow."], "caution": "Some of these results are doubtful; see the notes after them.", "structure": {"cell": {"a": 6.802, "b": 8.727, "c": 9.071, "alpha": 65.7, "beta": 87.14, "gamma": 72.75}, "sites": [["N", "2i", 0.1317, 0.8458, 0.874], ["N", "2i", 0.2734, 0.7005, 0.7276], ["H", "2i", 0.0298, 0.123, 0.5717], ["H", "2i", 0.2106, 0.0064, 0.4792], ["H", "2i", 0.2087, 0.6773, 0.3752], ["H", "2i", 0.2376, 0.3733, 0.1679], ["H", "2i", 0.3199, 0.0831, 0.079], ["H", "2i", 0.3142, 0.6761, 0.6255], ["H", "2i", 0.311, 0.1401, 0.7229], ["H", "2i", 0.3385, 0.2311, 0.5123], ["H", "2i", 0.4012, 0.8777, 0.1066], ["H", "2i", 0.4443, 0.6342, 0.3884], ["H", "2i", 0.4992, 0.017, 0.6395], ["Co", "1a", 0, 0, 0], ["C", "2i", 0.1293, 0.6156, 0.1376], ["C", "2i", 0.1765, 0.669, 0.9687], ["C", "2i", 0.1843, 0.0304, 0.5887], ["C", "2i", 0.1915, 0.8618, 0.7282], ["C", "2i", 0.2666, 0.5754, 0.8786], ["C", "2i", 0.3439, 0.1094, 0.6177], ["C", "2i", 0.3512, 0.3845, 0.924], ["O", "2i", 0.0499, 0.7326, 0.1861], ["O", "2i", 0.1716, 0.4492, 0.2333], ["O", "2i", 0.2845, 0.9877, 0.0667], ["O", "2i", 0.3285, 0.283, 0.069], ["O", "2i", 0.3239, 0.6572, 0.447], ["O", "2i", 0.4406, 0.3331, 0.8221]], "relaxed_in": "r²SCAN+rVV10", "starting_structure": "a measured one from the Crystallography Open Database"}, "values": {"magnetic_order": "ferromagnetic", "kind_of_order_is_decided_in_this_method": false, "net_moment_μB_per_formula_unit": 3.0, "magnetisation_T": 0.075, "site_moments_μB": {"Co": 2.58}, "list_of_orders": [{"order": "spins opposed in all of the Co–Co pairs at 6.80 Å, none at 8.73 Å and all at 9.07 Å", "energy_meV_per_magnetic_atom": -0.2}, {"order": "spins opposed in all of the Co–Co pairs at 6.80 Å, none at 8.73 Å and none at 9.07 Å", "energy_meV_per_magnetic_atom": -0.2}, {"order": "spins opposed in all of the Co–Co pairs at 6.80 Å, all at 8.73 Å and all at 9.07 Å", "energy_meV_per_magnetic_atom": -0.2}, {"order": "spins opposed in all of the Co–Co pairs at 6.80 Å, all at 8.73 Å and none at 9.07 Å", "energy_meV_per_magnetic_atom": -0.2}, {"order": "parallel spins", "energy_meV_per_magnetic_atom": 0}]}, "ground_state": {"method": "r²SCAN+rVV10", "program": "dft", "energy_above_hull_meV_per_atom": 113}, "notes_on_the_results": {"notes": ["By their coarse meshes of k-points, the list's energies can be several meV off.", "The lowest orders that were compared lie within 1 meV per magnetic atom of each other, so in this method the crystal would order only below about 10 K, if at all, unless other pairs of spins couple more strongly.", "Its volume ends 8% smaller than in the measured structure from which it began. The calculation leaves out thermal and zero-point expansion.", "The magnetic order is undecided, since the lowest states are too close to rank with confidence. One of them has opposed spins and no net moment, and the values are for another.", "No state is clearly lower than this one, of those found from nine collinear starts. The list's distances and energies, per Co, are from rougher runs with fewer k-points, on the structure relaxed from parallel spins. With the full k-points, and relaxed only where that promised a gain, the best other state lies 0.2 meV per Co lower. That is so slight that parallel spins are shown by convention. The list leaves out further states, from 0.0 up.", "Other spin states of Co were relaxed from the one that is given, of a net 3 μB per Co, with any net moment held. They kept its symmetry, so another distortion could lower them. The state of 1 μB lies 360 meV per Co higher."]}}